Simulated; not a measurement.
{"formula": "LiF", "space_group": "Fm-3m", "property": "sound speeds, the Debye temperature, and rough estimates of the thermal conductivity", "method": {"name": "Christoffel's equation for sound, starting from the crystal as relaxed in vdW-DF3-opt2", "program": "VASP 6.6.1", "run_in": "vdW-DF3-opt2", "by_quantity": ["Debye temperature, longitudinal speed of sound, transverse speed of sound: vdW-DF3-opt2, from the elastic constants"], "in_general": "The elastic constants, from strained cells in the ground state's own method, give the speeds and the Debye temperature. Cahill's model gives the conductivity of a glass, and Slack's formula a rough one for the crystal, with no scattering calculated and the anharmonicity guessed from Poisson's ratio. In our test on 51 measured crystals, with r²SCAN's elastic constants, Slack's was typically off by a factor of 2.6, either way. The ground state's own program gives the stresses. Our own scripts fit the elastic constants to them, and apply the published formulas."}, "values": {"longitudinal_sound_speed_of_a_polycrystal_in_km/s": 7.38, "shear_sound_speed_of_a_polycrystal_in_km/s": 4.5, "Debye_mean_of_the_sound_speeds_in_km/s": 4.95, "highest_sound_speed_in_any_direction_in_km/s": 7.7, "lowest_sound_speed_in_any_direction_in_km/s": 3.97, "acoustic_impedance_of_a_polycrystal_in_MRayl": 19.6, "Debye_temperature_from_the_elastic_constants_in_K": 734, "least_lattice_thermal_conductivity_at_300_K_by_Cahill's_model_in_W/(m_K)": 1.66, "lattice_thermal_conductivity_at_300_K_by_Slack's_formula_in_W/(m_K)": 41.8}, "structure": {"cell": {"a": 4.014}, "sites": [["Li", "4a", 0, 0, 0], ["F", "4b", 0.5, 0.5, 0.5]], "relaxed_in": "vdW-DF3-opt2", "starting_structure": "a measured one from the Crystallography Open Database"}, "notes_on_the_results": {"notes": ["Sound, from the elastic constants by VASP's vdW-DF3-opt2: in a polycrystal 7.38 km/s lengthwise and 4.50 in shear, from a bulk modulus of 73.1 GPa, a shear modulus of 53.8 GPa and a density of 2.66 g/cm³. Its acoustic impedance is 19.6 MRayl.", "The three waves' speeds in km/s are 6.96, 4.88 and 4.88 along a. Over all directions they range from 3.97 to 7.70.", "Debye temperature: 734 K, from a mean speed of 4.95 km/s, which is over the single crystal's directions and weights the slowest waves most.", "Cahill's model gives 1.66 W/(m K) at 300 K for the conductivity that its lattice would have as a glass, which is roughly the least that it could have.", "Slack's formula gives 42 W/(m K) at 300 K, for 2 atoms in the primitive cell and a Grüneisen parameter of 1.30, which is only guessed from Poisson's ratio, 0.20. No scattering of phonons was calculated."]}, "run_times": {"this_calculation": ["The learned potential PET-OMat, finite-difference Hessian to precondition DFT's relaxation, 2 runs (2 atoms): 1 s each on 4 vCPUs.", "VASP, vdW-DF3-opt2 relaxation in a fixed cell for the elastic constants, 2 runs (2 atoms, 10×10×10 k-mesh, 1 step): 14 to 19 s each on 16 vCPUs (AMD EPYC).", "Together these used 8.9 vCPU-minutes."]}}